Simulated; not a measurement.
{"formula": "LaY2", "space_group": "P-3m1", "property": "Bader charges", "method": {"name": "r²SCAN, with Bader's analysis of the density", "program": "our DFT code", "known_error": "In our tests on over 100 crystals, our DFT code's and VASP's mean charges of an element differed by 0.01 e in the median, and by about 0.3 e at most, in perchlorates, where our DFT code's match a calculation with all the electrons."}, "notes": ["A Bader charge is not an oxidation state: in a salt it's usually smaller, and in an alloy it also counts how the atoms share the space.", "Our own script averages the atoms' charges, and gives any maximum of the density on a bond between two like atoms of a non-metal or metalloid to those atoms."], "caution": "Some of these results are doubtful; see the notes after them.", "values": {"mean_charges_e": null}, "structure": {"cell": {"a": 3.661, "c": 9.033}, "sites": [["La", "1a", 0, 0, 0], ["Y", "2d", "1/3", "2/3", 0.3358]], "relaxed_in": "r²SCAN", "starting_structure": "a calculated one from the Alexandria database"}, "ground_state": {"method": "r²SCAN", "program": "our DFT code", "energy_above_hull_meV_per_atom": 37, "magnetic_order": "antiferromagnetic", "kind_of_order_is_decided_in_this_method": false}, "notes_on_the_results": {"notes": ["A run for this analysis departs from the ground state's: a moment differs by 0.21 μB. So one of the two isn't converged, or they are in different states. For that reason its figures, which follow, don't count as the crystal's values.", "Bader charges, in e, as each element's mean: La −0.16.", "The density has maxima away from the nuclei, whose 0.21 electrons per formula unit belong to no atom.", "Some are so faint that a small change of the density could remove them. Y has +0.18 e with them and about +0.08 without, so its charge is not settled.", "The atoms' regions have mean volumes, in Å³, of: La 37.8 and Y 32.4. They leave out 2% of the cell, where the density is under 0.001 electrons per bohr³ or belongs to no atom.", "The remaining notes are on the crystal's structure and ground state.", "The magnetic order is undecided, since the lowest states are too close to rank with confidence. DFT often gives a metal weak moments that the real one lacks, so this one's may not be real.", "In its magnetic order, a distortion strains the crystal by up to 1.4% and shifts atoms by up to 0.02 Å, which is averaged out in the structure that is given."]}, "run_times": {"this_property": ["Our DFT code, r²SCAN single point with Bader charges, 2 runs (6 atoms, 972 k-points, spin-polarised): 1.7 to 2.6 min each on 16 vCPUs (AMD EPYC)."]}}